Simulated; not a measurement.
{"formula": "Tb3FeAlS7", "space_group": "P6_3", "property": "electric field gradients and quadrupole couplings", "method": {"name": "r²SCAN", "program": "our DFT code", "known_error": "In our tests on 74 crystals, none a known magnet or with a U, 83 quadrupole couplings lay typically 10% from the measured ones, but small ones can be far off, and in four salts with nearly degenerate d orbitals Fe's Mössbauer splittings were mostly 1.6 to 3 times too large."}, "notes": ["The gradients are for atoms at rest. Vzz is the tensor's principal value of largest size. A coupling is the size of eQVzz/h, for the isotope's tabulated quadrupole moment Q (Stone, IAEA, INDC(NDS)-0833, 2021). A site's number counts its element's sites in the structure's order.", "Any hyperfine field from the 4f moments of Tb is left out.", "The remaining notes are on the crystal's structure and ground state.", "Tb is calculated as trivalent, with its 4f electrons held in the core, so their moment and levels are left out. Its PAW file is pslibrary's, regenerated with an added f projector that was set by agreement with VASP.", "r²SCAN can choose the wrong magnetic order, or give one to a crystal that really has none."], "caution": "The crystal's structure or ground state is in some doubt; see the notes after the results.", "structure": {"cell": {"a": 9.633, "c": 6.147}, "sites": [["Tb", "6c", 0.1542, 0.3776, 0], ["Fe", "2a", 0, 0, 0.1731], ["Al", "2b", "1/3", "2/3", 0.5761], ["S", "2b", "1/3", "2/3", 0.2133], ["S", "6c", 0.1018, 0.2374, 0.4138], ["S", "6c", 0.0914, 0.5698, 0.7296]], "relaxed_in": "r²SCAN", "starting_structure": "a calculated one from the Materials Project"}, "values": {"sites": {"Tb": {"Vzz_1e21_V_per_m2": null}, "Fe": {"Vzz_1e21_V_per_m2": 15.4, "asymmetry": 0.09}, "Al": {"Vzz_1e21_V_per_m2": -0.21, "asymmetry": 0.37, "Vzz_axis": "towards a neighbouring S", "isotope": "27Al", "quadrupole_coupling_size_MHz": 0.743, "highest_NQR_line_MHz": 0.217}, "S1": {"Vzz_1e21_V_per_m2": 4.42, "asymmetry": 0.02, "isotope": "33S", "quadrupole_coupling_size_MHz": 7.42, "highest_NQR_line_MHz": 3.71}, "S2": {"Vzz_1e21_V_per_m2": -3.47, "asymmetry": 0.57, "isotope": "33S", "quadrupole_coupling_size_MHz": 5.82, "highest_NQR_line_MHz": 3.06}, "S3": {"Vzz_1e21_V_per_m2": 2.38, "asymmetry": 0.34, "isotope": "33S", "quadrupole_coupling_size_MHz": 3.99, "highest_NQR_line_MHz": 2.03}}}, "ground_state": {"method": "r²SCAN", "program": "our DFT code", "energy_above_hull_meV_per_atom": 13, "magnetic_order_without_4f_moments": "antiferromagnetic", "kind_of_order_is_decided_in_this_method": false}, "notes_on_the_results": {"notes": ["In 10²¹ V/m², Vzz comes out as −12.0 (asymmetry 0.15) at Tb. That isn't given as a value, since the 4f electrons are frozen as a round shell, which leaves out their own gradient.", "By Löwdin's projections, Al's p orbital along the axis of Vzz holds 0.57 electrons, and the two across it 0.54 each on average. These counts move charge from anions to cations, so they compare only between sites with like neighbours, and to about 0.03 electron. In our tests an imbalance of under 0.2 electron followed the gradient poorly.", "The gradients are those of the magnetic state, whose order, uneven filling of the orbitals or slight distortion can give a site a gradient or an asymmetry that the structure's symmetry forbids. Where it makes a site's atoms differ, the largest is given. Vzz runs from −12.0 to −10.8 at Tb, from −3.47 to −2.08 at S2 and from +2.25 to +2.38 at S3. An NQR line leaves out the hyperfine field of that order, which would split it.", "The remaining notes are on the crystal's structure and ground state.", "The crystal's relaxation moved far from the starting structure.", "The magnetic order is undecided, since the states that were compared may fill their orbitals differently.", "A distortion to a lower symmetry strains the crystal by up to 0.5% and shifts atoms by up to 0.04 Å, which is averaged out in the structure that is given.", "Without a U, the gap in r²SCAN of a compound with moments on an open d shell can be several times too narrow."]}, "run_times": {"this_property": ["Our DFT code, r²SCAN single point with electric field gradients (48 atoms, 40 k-points, spin-polarised): 4.3 min on 16 vCPUs (AMD EPYC).", "Our DFT code, r²SCAN single point (48 atoms, 40 k-points, spin-polarised): 6.7 min on 16 vCPUs (AMD EPYC).", "Together these used 2.9 vCPU-hours."]}}